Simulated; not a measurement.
{"formula": "SrZnOS", "space_group": "Cmc2_1", "property": "phonon spectrum", "method": {"name": "harmonic phonons by finite displacements in r²SCAN", "program": "The DFT code for the forces and phonopy 4.13 for the interpolation, with our own scripts for the force constants and sums", "known_error": "In our tests of r²SCAN on insulators without moments, the highest optical frequency at Γ, without any longitudinal shift, was typically 1.3% from the measured one (91 crystals) and the entropy at 298 K 1.2% (62), with nine in ten within about 6 and 4%, but one soft polar mode was 30% too low."}, "notes": ["The force constants are from frozen waves at 6 distinct wavevectors, on a superlattice that is at least 7 Å across.", "The LO–TO splitting is from Born charges and ε∞ found by perturbation theory with r²SCAN.", "The optical frequencies at Γ are without the shift of the longitudinal modes.", "On a superlattice under 10 Å across the displacements may be off by 5% or more, since it has few of the long waves on which they rest.", "The sums over the modes are given whether or not the crystal survives to each temperature, and leave out anharmonicity and thermal expansion.", "An instability between the calculated wavevectors could be missed, as could a weak one to a uniform strain.", "The Debye temperature is that of a Debye spectrum with the same mean frequency, and can lie far from the usual one, which rests on the sound waves.", "The dispersion's lines are in the reciprocal axes of the conventional cell, and run from Γ up to the wave that doubles the primitive cell. A point with * is interpolated, which is least sure for the lowest branches, and can make a real mode imaginary. At ζ = 0 the longitudinal modes have their shift for that direction. On a superlattice under 10 Å across, a low mode with * can be off by half or more, as one was in our test of HfVGe.", "Wavevectors q are in the reciprocal axes of the conventional cell. After ≡ comes the shortest equivalent one.", "The remaining notes are on the crystal's structure and ground state.", "The gap in r²SCAN is typically 20 to 30% too narrow, by our tests."], "structure": {"cell": {"a": 3.917, "b": 13.339, "c": 5.969}, "sites": [["Sr", "4a", 0, 0.1511, 0], ["Zn", "4a", 0, 0.4325, 0.076], ["O", "4a", 0, 0.4454, 0.4052], ["S", "4a", 0, 0.1664, 0.4978]], "relaxed_in": "r²SCAN", "starting_structure": "a calculated one from the Open Quantum Materials Database"}, "values": {"has_imaginary_modes": false, "highest_frequency_cm-1": 604, "optical_frequencies_at_gamma_cm-1": [55, 87, 94, 102, 124, 140, 144, 172, 202, 213, 223, 226, 230, 252, 256, 330, 343, 364, 415, 526, 565], "highest_longitudinal_frequency_at_gamma_cm-1": 604, "frequencies_at_zone_boundary_cm-1": {"q = (0, 0, 1/2)": [55, 55, 57, 57, 112, 112, 117, 117, 144, 144, 181, 181, 219, 219, 234, 234, 265, 265, 336, 336, 405, 405, 565, 565], "q = (1, 0, 0) ≡ (0, 1, 0)": [58, 64, 64, 73, 101, 104, 106, 117, 118, 137, 158, 217, 218, 223, 233, 235, 254, 281, 330, 343, 375, 435, 529, 604], "q = (1/2, 1/2, 0)": [70, 73, 84, 91, 99, 110, 143, 147, 156, 160, 194, 203, 206, 224, 245, 247, 274, 282, 348, 367, 388, 398, 524, 549], "q = (1, 0, 1/2) ≡ (0, 1, 1/2)": [71, 71, 89, 89, 107, 107, 111, 111, 144, 144, 184, 184, 220, 220, 223, 223, 268, 268, 337, 337, 409, 409, 567, 567], "q = (1/2, 1/2, 1/2)": [83, 83, 110, 110, 114, 114, 125, 125, 167, 167, 206, 206, 218, 218, 242, 242, 275, 275, 372, 372, 379, 379, 540, 540]}, "dispersion_cm-1": {"(ζ, 0, 0)": {"ζ = 0": [0, 0, 0, 55, 87, 94, 102, 124, 140, 144, 172, 202, 223, 226, 230, 252, 256, 278, 330, 364, 415, 417, 526, 565], "ζ = 1/4*": [54, 63, 73, 88, 95, 114, 130, 135, 142, 147, 168, 201, 217, 220, 246, 249, 254, 287, 349, 350, 401, 413, 525, 556], "ζ = 1/2*": [71, 73, 84, 92, 96, 111, 142, 148, 158, 159, 193, 203, 207, 225, 244, 247, 274, 282, 348, 366, 389, 399, 524, 549], "ζ = 3/4*": [56, 64, 70, 81, 99, 107, 133, 142, 143, 153, 176, 207, 213, 222, 246, 246, 261, 267, 351, 357, 388, 411, 525, 570], "ζ = 1": [58, 64, 64, 73, 101, 104, 106, 117, 118, 137, 158, 217, 218, 223, 233, 235, 254, 281, 330, 343, 375, 435, 529, 604]}, "(0, ζ, 0)": {"ζ = 0": [0, 0, 0, 55, 87, 97, 102, 124, 140, 152, 172, 213, 223, 226, 229, 234, 256, 276, 330, 343, 364, 442, 526, 604], "ζ = 1/4*": [16, 20, 30, 62, 87, 94, 101, 123, 140, 149, 170, 213, 222, 226, 230, 234, 256, 277, 330, 343, 366, 441, 527, 604], "ζ = 1/2*": [32, 38, 59, 76, 85, 88, 102, 121, 138, 145, 165, 215, 220, 225, 230, 235, 255, 279, 330, 343, 370, 439, 528, 604], "ζ = 3/4*": [47, 54, 74, 79, 84, 97, 104, 118, 128, 141, 159, 217, 218, 224, 232, 235, 254, 280, 330, 343, 374, 436, 529, 604], "ζ = 1": [58, 64, 64, 73, 101, 104, 106, 117, 118, 137, 158, 217, 218, 223, 233, 235, 254, 281, 330, 343, 375, 435, 529, 604]}, "(0, 0, ζ)": {"ζ = 0": [0, 0, 0, 55, 87, 94, 102, 124, 142, 144, 172, 202, 213, 226, 230, 235, 252, 287, 330, 343, 402, 415, 565, 565], "ζ = 1/8*": [16, 17, 41, 56, 84, 99, 104, 124, 138, 144, 174, 201, 213, 226, 230, 235, 252, 285, 330, 342, 402, 414, 565, 565], "ζ = 1/4*": [31, 33, 57, 77, 80, 108, 109, 122, 131, 145, 177, 197, 215, 224, 229, 236, 254, 280, 332, 341, 402, 412, 565, 565], "ζ = 3/8*": [45, 46, 58, 68, 106, 112, 113, 120, 131, 149, 179, 188, 217, 222, 231, 236, 258, 273, 334, 339, 403, 408, 565, 566], "ζ = 1/2": [55, 55, 57, 57, 112, 112, 117, 117, 144, 144, 181, 181, 219, 219, 234, 234, 265, 265, 336, 336, 405, 405, 565, 565]}}, "density_of_states": {"bin_width_cm-1": 40, "percent_of_modes": [1, 9, 18, 13, 7, 14, 13, 1, 6, 8, 3, 0, 0, 6, 2, 0]}, "mean_frequency_cm-1": 230, "mean_frequency_by_element_cm-1": {"Sr": 129, "Zn": 164, "O": 401, "S": 224}, "debye_temperature_of_the_mean_frequency_K": 441, "widest_gap_cm-1": 82, "branch_groups": [{"branches": 18, "range_cm-1": [0, 287], "kinetic_energy_percent": {"S": 32, "Sr": 32, "Zn": 31}}, {"branches": 4, "range_cm-1": [330, 442], "kinetic_energy_percent": {"O": 87}}, {"branches": 2, "range_cm-1": [524, 604], "kinetic_energy_percent": {"O": 91}}], "zero_point_energy_meV_per_atom": 42.7, "vibrational_free_energy_meV_per_atom": {"50 K": 42, "100 K": 39, "200 K": 24, "298 K": -1, "600 K": -119, "1000 K": -333}, "vibrational_entropy_J_per_K_mol_atoms": {"50 K": 2.7, "100 K": 9.0, "200 K": 20.3, "298 K": 28.6, "600 K": 44.9, "1000 K": 57.4}, "isochoric_heat_capacity_J_per_K_mol_atoms": {"50 K": 5.7, "100 K": 12.7, "200 K": 19.5, "298 K": 22.0, "600 K": 24.1, "1000 K": 24.6}, "isochoric_specific_heat_at_298_K_J_per_g_K": 0.438, "mean_on_site_force_constant_N_per_m": {"Sr": 107, "Zn": 139, "O": 166, "S": 102}, "rms_displacement_along_one_axis_at_298_K_Å": {"Sr": 0.096, "Zn": 0.096, "O": 0.095, "S": 0.092}, "rms_displacement_along_one_axis_at_0_K_Å": {"Sr": 0.043, "Zn": 0.045, "O": 0.058, "S": 0.052}, "rms_displacement_by_axis_at_298_K_Å": {"Sr": {"a": 0.088, "b": 0.108, "c": 0.091}, "Zn": {"a": 0.101, "b": 0.094, "c": 0.092}, "O": {"a": 0.098, "b": 0.094, "c": 0.092}, "S": {"a": 0.087, "b": 0.098, "c": 0.09}}}, "ground_state": {"method": "r²SCAN", "program": "dft", "energy_above_hull_meV_per_atom": 9, "magnetic_order": "none"}, "notes_on_the_results": {"notes": ["The zone's boundary is listed only where a wave doubles the cell. The softest mode there has 55% of its kinetic energy on Sr, 27% on Zn and 12% on S, and moves the atoms mostly along b. Sr moves furthest.", "The remaining notes are on the crystal's structure and ground state.", "The crystal lies 9 meV per atom above another structure of this formula, one from OQMD in space group P6_3mc."]}, "run_times": {"this_property": ["r²SCAN single point, 29 runs: from 13 s (8 atoms, 128 k-points) to 65 s (16 atoms, 64 k-points) on 4 vCPUs (Intel Xeon), summing to 13 min.", "r²SCAN single point, 36 runs (16 atoms, 64 k-points): 6 to 30 s each on 16 vCPUs, summing to 8.7 min.", "r²SCAN DFPT permittivity and Born charges with their ground state (8 atoms, 60 k-points, further k-points of its own for the field's response): 26 s on 4 vCPUs (Intel Xeon).", "phonopy, phonon spectrum and thermal properties from given force constants (8 atoms): 3 s on 4 vCPUs (Intel Xeon).", "phonopy, phonon density of states from given force constants (8 atoms): 2 s on 4 vCPUs (Intel Xeon).", "phonopy, phonon dispersion from given force constants (8 atoms): 1 s on 4 vCPUs (Intel Xeon).", "Together these used 3.2 vCPU-hours."]}}